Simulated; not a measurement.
{"formula": "ZnIr2Te4", "space_group": "Fd-3m", "property": "phonon spectrum", "method": {"name": "harmonic phonons by finite displacements in r²SCAN+rVV10", "program": "The DFT code for the forces and phonopy 4.13 for the interpolation, with our own scripts for the force constants and sums", "known_error": "In our tests of r²SCAN on insulators without moments, the highest optical frequency at Γ, without any longitudinal shift, was typically 1.3% from the measured one (91 crystals) and the entropy at 298 K 1.2% (62), with nine in ten within about 6 and 4%, but one soft polar mode was 30% too low."}, "notes": ["The force constants are from frozen waves at 3 distinct wavevectors, on a superlattice that is at least 15 Å across.", "The LO–TO splitting is from Born charges and ε∞ found by perturbation theory with r²SCAN.", "The sums over the modes are given whether or not the crystal survives to each temperature, and leave out anharmonicity and thermal expansion.", "An instability between the calculated wavevectors could be missed, as could a weak one to a uniform strain.", "The Debye temperature is that of a Debye spectrum with the same mean frequency, and can lie far from the usual one, which rests on the sound waves.", "The dispersion's lines are in the reciprocal axes of the conventional cell, and run from Γ up to the wave that doubles the primitive cell. A point with * is interpolated, which is least sure for the lowest branches, and can make a real mode imaginary. At ζ = 0 the longitudinal modes have their shift for that direction.", "The values leave out spin–orbit coupling.", "The remaining notes are on the crystal's structure and ground state.", "Without spin–orbit coupling, a narrow gap in r²SCAN+rVV10 of a compound of Sb, Te, Hg or Tl can be too wide as well as too narrow.", "With spin–orbit coupling a gap in r²SCAN+rVV10 is usually too narrow, so it needn't be nearer the real one than the gap without."], "values": {"has_imaginary_modes": false, "highest_frequency_cm-1": 209, "optical_frequencies_at_gamma_cm-1": [71, 71, 71, 95, 95, 95, 96, 96, 96, 133, 133, 137, 137, 137, 145, 145, 149, 149, 149, 168, 177, 177, 177, 183, 183, 187, 187, 187, 187, 187, 187, 189, 190, 190, 190, 191, 209, 209, 209], "frequencies_at_zone_boundary_cm-1": {"L": [43, 43, 65, 65, 66, 84, 92, 92, 102, 104, 104, 109, 115, 118, 118, 139, 139, 144, 145, 145, 162, 166, 166, 166, 166, 166, 177, 178, 178, 180, 184, 184, 185, 188, 188, 189, 189, 193, 202, 205, 205, 208], "X": [58, 58, 59, 59, 87, 87, 95, 95, 101, 101, 102, 102, 119, 119, 123, 123, 140, 140, 148, 148, 160, 160, 167, 167, 172, 172, 174, 174, 180, 180, 181, 181, 184, 184, 189, 189, 191, 191, 200, 200, 204, 204]}, "dispersion_cm-1": {"(ζ, 0, 0)": {"ζ = 0": [0, 0, 0, 71, 71, 71, 95, 95, 96, 96, 96, 96, 133, 133, 137, 137, 137, 145, 145, 149, 149, 151, 168, 177, 177, 177, 183, 183, 187, 187, 187, 187, 187, 187, 189, 190, 190, 190, 191, 209, 209, 209], "ζ = 1/2*": [32, 32, 53, 70, 70, 80, 91, 95, 95, 97, 97, 104, 122, 133, 133, 133, 140, 143, 147, 150, 150, 156, 161, 168, 178, 178, 179, 181, 182, 183, 183, 185, 185, 187, 187, 189, 189, 193, 198, 206, 206, 208], "ζ = 1": [58, 58, 59, 59, 87, 87, 95, 95, 101, 101, 102, 102, 119, 119, 123, 123, 140, 140, 148, 148, 160, 160, 167, 167, 172, 172, 174, 174, 180, 180, 181, 181, 184, 184, 189, 189, 191, 191, 200, 200, 204, 204]}, "(ζ, ζ, 0)": {"ζ = 0": [0, 0, 0, 71, 71, 71, 95, 95, 96, 96, 96, 96, 133, 133, 137, 137, 137, 145, 145, 149, 149, 151, 168, 177, 177, 177, 183, 183, 187, 187, 187, 187, 187, 187, 189, 190, 190, 190, 191, 209, 209, 209], "ζ = 1/2*": [41, 46, 63, 68, 73, 81, 87, 91, 96, 101, 101, 112, 117, 129, 130, 131, 131, 146, 146, 148, 152, 163, 164, 168, 169, 177, 178, 179, 180, 180, 181, 184, 185, 186, 187, 189, 190, 193, 201, 204, 204, 207], "ζ = 1": [58, 58, 59, 59, 87, 87, 95, 95, 101, 101, 102, 102, 119, 119, 123, 123, 140, 140, 148, 148, 160, 160, 167, 167, 172, 172, 174, 174, 180, 180, 181, 181, 184, 184, 189, 189, 191, 191, 200, 200, 204, 204]}, "(ζ, ζ, ζ)": {"ζ = 0": [0, 0, 0, 71, 71, 71, 95, 95, 96, 96, 96, 96, 133, 133, 137, 137, 137, 145, 145, 149, 149, 151, 168, 177, 177, 177, 183, 183, 187, 187, 187, 187, 187, 187, 189, 190, 190, 190, 191, 209, 209, 209], "ζ = 1/4*": [25, 25, 50, 68, 72, 72, 93, 93, 96, 96, 98, 102, 127, 127, 138, 140, 140, 141, 144, 144, 154, 154, 167, 170, 175, 175, 181, 181, 182, 184, 185, 185, 186, 187, 187, 189, 189, 193, 198, 207, 207, 209], "ζ = 1/2": [43, 43, 65, 65, 66, 84, 92, 92, 102, 104, 104, 109, 115, 118, 118, 139, 139, 144, 145, 145, 162, 166, 166, 166, 166, 166, 177, 178, 178, 180, 184, 184, 185, 188, 188, 189, 189, 193, 202, 205, 205, 208]}}, "density_of_states": {"bin_width_cm-1": 20, "percent_of_modes": [0, 1, 3, 8, 10, 9, 9, 11, 17, 23, 9]}, "mean_frequency_cm-1": 144, "mean_frequency_by_element_cm-1": {"Zn": 130, "Ir": 143, "Te": 148}, "debye_temperature_of_the_mean_frequency_K": 277, "widest_gap_cm-1": 0, "zero_point_energy_meV_per_atom": 26.8, "vibrational_free_energy_meV_per_atom": {"50 K": 26, "100 K": 22, "200 K": 1, "298 K": -32, "600 K": -175, "1000 K": -425}, "vibrational_entropy_J_per_K_mol_atoms": {"50 K": 3.9, "100 K": 12.9, "200 K": 27.1, "298 K": 36.4, "600 K": 53.4, "1000 K": 66.1}, "isochoric_heat_capacity_J_per_K_mol_atoms": {"50 K": 8.1, "100 K": 17.4, "200 K": 22.6, "298 K": 23.9, "600 K": 24.7, "1000 K": 24.8}, "isochoric_specific_heat_at_298_K_J_per_g_K": 0.174, "mean_on_site_force_constant_N_per_m": {"Zn": 72, "Ir": 264, "Te": 180}, "rms_displacement_along_one_axis_at_298_K_Å": {"Zn": 0.1, "Ir": 0.067, "Te": 0.073}, "rms_displacement_along_one_axis_at_0_K_Å": {"Zn": 0.047, "Ir": 0.028, "Te": 0.033}}, "structure": {"origin_choice": 2, "cell": {"a": 11.193}, "sites": [["Zn", "8a", 0.125, 0.125, 0.125], ["Ir", "16d", 0.5, 0.5, 0.5], ["Te", "32e", 0.2634, 0.2634, 0.2634]], "relaxed_in": "r²SCAN+rVV10", "starting_structure": "a calculated one from the Open Quantum Materials Database"}, "ground_state": {"method": "r²SCAN+rVV10", "program": "dft", "energy_above_hull_meV_per_atom": 48, "magnetic_order": "none"}, "notes_on_the_results": {"notes": ["The optical frequencies at Γ are without the shift of the longitudinal modes, which takes none above the highest.", "The zone's boundary is listed only where a wave doubles the cell. The softest mode there has 54% of its kinetic energy on Te and 41% on Ir, and moves the atoms mostly across the wavevector.", "The spectrum has no gap wider than 6 cm⁻¹."]}, "run_times": {"this_property": ["r²SCAN+rVV10 single point (14 atoms, 6×6×6 k-mesh): 36 s on 4 vCPUs (AMD EPYC).", "r²SCAN+rVV10 single point, 14 runs: from 39 s (14 atoms, 6×6×6 k-mesh) to 91 s (28 atoms, 108 k-points) on 16 vCPUs (AMD EPYC), summing to 16 min.", "r²SCAN DFPT permittivity and Born charges with their ground state (14 atoms, 4×4×4 k-mesh, 6×6×6 k-mesh for the density and further k-points of its own for the field's response): 52 s on 16 vCPUs (AMD EPYC).", "phonopy, phonon spectrum and thermal properties from given force constants (14 atoms): 2 s on 4 vCPUs (AMD EPYC).", "phonopy, phonon density of states from given force constants (14 atoms): 2 s on 4 vCPUs (AMD EPYC).", "phonopy, phonon dispersion from given force constants (14 atoms): 2 s on 4 vCPUs (AMD EPYC).", "Together these used 4.7 vCPU-hours."]}}